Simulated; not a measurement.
{"formula": "SrCa3O4", "space_group": "Pm-3m", "property": "point defect", "of": {"defect": "Ca vacancy"}, "method": {"name": "r²SCAN supercell at one k-point, searched from several starting structures in PBEsol, corrected for its size, and set against HSE06's band edges", "program": "VASP 6.6.1, with our DFT code for the band edges and the permittivity, and pydefect 0.10.1 for the correction", "known_error": "This sort of defect wasn't checked systematically, but donors' levels deeper than 0.1 eV were 0.4 eV from measured ones on average, and anion vacancies' 0.6 eV, and localised holes were up to 0.8 eV too deep; formation energies were 0.5 eV off for Schottky and Frenkel pairs, nearly all in halides, and a like calculation of neutral oxygen vacancies was 0.8 eV off."}, "notes": ["At a charge of 0 or above, the vacancy's holes can bond the anions around it in many ways. So further starting structures brought those anions together, or moved one towards the empty site. The most promising new structures, if any, were also relaxed in r²SCAN, and count where it finds them clearly lower. A still lower one isn't ruled out.", "The remaining notes are on the crystal's structure and ground state.", "The gap in r²SCAN is typically 20 to 30% too narrow, by our tests."], "caution": "Some of these results are doubtful; see the notes after them.", "structure": {"cell": {"a": 4.901}, "sites": [["Sr", "1a", 0, 0, 0], ["Ca", "3c", 0, 0.5, 0.5], ["O", "1b", 0.5, 0.5, 0.5], ["O", "3d", 0.5, 0, 0]], "relaxed_in": "r²SCAN", "starting_structure": "a calculated one from the Materials Project"}, "values": {"host_band_gap_eV": 5.03, "stable_charges": null, "transition_levels": [{"charges": "0/-1", "above_valence_band_eV": null, "below_conduction_band_eV": null}, {"charges": "-1/-2", "above_valence_band_eV": 1.16, "below_conduction_band_eV": 3.86, "kind": "hole localised at the defect"}], "formation_energy_with_fermi_level_at_valence_band_top_eV": {"+1": 3.55, "0": null, "-1": 3.91, "-2": 5.07}, "formation_energy_with_fermi_level_in_mid_gap_eV": 0.05, "growth_for_these_energies": {"favours_the_defect": "most", "chemical_potentials_from_elements_at_0_K_eV": {"Ca": -5.34}, "in_equilibrium_with": ["the phases into which the crystal would decompose, in its place", "O₂ gas at 1000 K and 1 bar", "solid CaO from the Materials Project"]}, "opposite_growth": {"chemical_potentials_from_elements_at_0_K_eV": {"Ca": -0.49}, "in_equilibrium_with": ["the phases into which the crystal would decompose, in its place", "elemental Sr", "solid CaO from the Materials Project", "solid SrO from the Materials Project"], "adds_to_formation_energy_eV": 4.85}, "unpaired_electrons": {"-1": 1, "-2": 0}, "capture_of_a_carrier": {"charge_before": -1, "captures": "electron", "zero_phonon_line_eV": 3.86, "relaxation_energy_eV": 0.79, "mean_phonon_energy_meV": 48, "huang_rhys_factor": 16.4, "classical_barrier_to_nonradiative_capture_eV": 3.01, "emission_peak_if_radiative_eV": 3.08, "emission_width_at_300_K_eV": 0.54}}, "ground_state": {"method": "r²SCAN", "program": "our DFT code", "energy_above_hull_meV_per_atom": 45, "magnetic_order": "none"}, "notes_on_the_results": {"notes": ["Charges from +2 to −2 were calculated, in a supercell of 64 atoms whose images lie 9.8 Å apart. There, at one mean-value k-point, away from Γ, VASP relaxed 28 defect structures with PBEsol, and then, with r²SCAN, the best at each charge that the defect held. A relaxation stops, often at its first step in the second functional, once it is predicted to gain under 4 meV more in the first or 8 meV in the second, and that gain is counted. One that runs out of steps may have up to 50 meV left. The size correction (after Kumagai and Oba) uses a static permittivity of 18.2.", "Aligned by the mean electrostatic potential, HSE06's valence-band top lies 0.77 eV below r²SCAN's, and its conduction-band bottom 0.37 eV above r²SCAN's, whose gap is 3.88 eV with the supercell's settings. Unless it is said below, a deep level stays put while those edges move, so its depth changes by that edge's shift.", "The level (0/−1) isn't given: a further hole may well be held like the one before it, but this method can't show how deeply. At the level (−1/−2) the hole is localised on a single O (one with 3 Ca and 2 Sr neighbours). Its energy is taken from the orbital that it empties, in the distorted cell with that orbital filled, since r²SCAN would spread it out, and moves with the valence-band top from r²SCAN to HSE06.", "At a charge of −2, its 6 nearest O (at first 2.45 Å away) move about 0.2 Å outwards. At a charge of +1, with one unpaired electron and 77% of the atoms' spin on three O, one O atom nearby moves 2.1 Å, and then has 1 O at 1.45 Å. At a charge of −1 the defect has the localised hole. 69% of its orbital is on one O, with 12% on another O, 4.4 Å away. The first O's 3 bonds to Ca, of 2.23 to 2.41 Å, lengthen by between 0.04 and 0.11 Å, and its 2 bonds to Sr, of 2.41 Å, lengthen by 0.07 Å.", "At a charge of +2 it or the atoms near it can rearrange, but the best such structure that was found misses being stable by 0.01 eV where it comes nearest: one O atom nearby moves 2.2 Å, into the empty site, and then has 2 O at 1.47 to 1.51 Å.", "These energies put the crystal 45 meV per atom above its competing phases of other formulas, so it is taken as level with them, which narrows the chemical potentials' range or fixes them.", "At a charge of −1 the defect can capture an electron from the conduction-band bottom, which frees 3.86 eV. The atoms then move, by 1.5 amu^½ Å in mass-weighted distance, and give 0.79 eV to phonons, so the emission peaks at 3.08 eV. Of that relaxation, 0.43 eV is the correction for the cell's size, mostly for the ions' polarisation beyond it. The motion and its forces are only those within the cell. By the forces that set off that motion, the phonons' mean energy is 48 meV, and so the Huang–Rhys factor is 16. That makes the band 0.46 eV wide at half its height in the cold, and 0.54 eV at 300 K. The two states' parabolas cross 3.0 eV up, which is the classical barrier to capture without light. Any error in HSE06's gap passes into these energies. Stiff modes rule the phonons' mean energy, so the Huang–Rhys factor is a lower bound. In our tests in GaN, this method's emission peaks were 0.15 to 0.9 eV too low.", "These further numbers aren't settled. By r²SCAN's own states, at +2, +1, 0, −1 and −2, without the trapped one, the metastable (0/−1) lies 0.40 eV above the valence-band top, and (+1/−2) lies 0.51 eV above the valence-band top. A carrier in a wide orbital is counted from its band edge there, and moves with it from r²SCAN to HSE06. The energy of so spread a hole depends on the cell. At its one k-point, the perfect crystal's highest filled level lies 0.20 eV below the valence-band top.", "By this method a hole also traps itself in the perfect crystal, by 0.41 eV, so no more than the rest of its depth binds it to the defect. Whether a charge more positive than 0 is stable isn't known, since that turns on an energy that this method can't give.", "These numbers aren't settled, and are only for information. The charges that came out stable are +1, −1 and −2. With the Fermi level at the valence-band top, the formation energy came out at 3.57 eV at a charge of +2 and 3.82 eV or less at 0. A bound isn't a run's energy, but that of the next charge with a weakly bound carrier added. Counted from the valence-band top, the runs put the level (+1/−1) at 0.18 eV.", "O₂ is taken as no richer than at 1000 K and 1 bar, and all else is at 0 K. With the Fermi level less than 2.49 eV below the conduction-band bottom its energy is below zero, so it would form until it had pushed the Fermi level back.", "Only the nearest neighbours are listed, so longer bonds may be left out. HSE06 often makes so wide a gap too narrow, by a few tenths of an eV or, in the widest, by over 2 eV, so levels may lie further from one edge or both than is given, and one just inside the true gap may be missed. The edges' error also passes into the formation energies of charged states, and of those with a shallow or localised carrier."]}, "run_times": {"this_property": ["Our DFT code, r²SCAN single point (8 atoms, 5×5×5 k-mesh): 4 s on 4 vCPUs (Intel Xeon 6975P-C).", "Our DFT code, HSE06 single point (8 atoms, 54 k-points): 6 s on 16 vCPUs (Intel Xeon).", "Our DFT code, r²SCAN single point with band energies (8 atoms, 256 k-points, bands at 4 k-points): 6 s on 4 vCPUs (Intel Xeon 6975P-C).", "Our DFT code, r²SCAN DFPT Γ-point phonons, permittivity and Born charges with their ground state (8 atoms, 5×5×5 k-mesh, further k-points of its own for the field's response): 37 s on 4 vCPUs (Intel Xeon Platinum 8375C).", "pydefect, finite-size charge corrections, 32 runs: 2 to 7 s each on 4 vCPUs, summing to 97 s.", "Its runs, timed or not, include those on the perfect crystal, and any on an element, but not those behind its hull of competing phases."]}}